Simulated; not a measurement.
{"formula": "EuCuScSeS2", "space_group": "Cmcm", "property": "Bader charges", "method": {"name": "r²SCAN, with Bader's analysis of the density", "program": "our DFT code", "known_error": "In our tests on over 100 crystals, our DFT code's and VASP's mean charges of an element differed by 0.01 e in the median, and by about 0.3 e at most, in perchlorates, where our DFT code's match a calculation with all the electrons."}, "notes": ["A Bader charge is not an oxidation state: in a salt it's usually smaller, and in an alloy it also counts how the atoms share the space.", "Our own script averages the atoms' charges, and gives any maximum of the density on a bond between two like atoms of a non-metal or metalloid to those atoms.", "The remaining notes are on the crystal's structure and ground state.", "r²SCAN can make the volume of a compound of divalent Eu 5% too small.", "r²SCAN puts europium's filled 4f states too high, so the real gap may be much wider than r²SCAN's.", "r²SCAN can choose the wrong magnetic order, or give one to a crystal that really has none."], "caution": "The crystal's structure or ground state is in some doubt; see the notes after the results.", "values": {"mean_charges_e": {"Eu": 1.51, "Cu": 0.35, "Sc": 1.83, "Se": -1.15, "S": -1.27}, "mean_basin_volumes_Å3": {"Eu": 19.8, "Cu": 12.7, "Sc": 10.5, "Se": 27.4, "S": 27.2}}, "structure": {"cell": {"a": 3.843, "b": 12.97, "c": 10.007}, "sites": [["Eu", "4c", 0, 0.2352, 0.25], ["Cu", "4c", 0, 0.5278, 0.25], ["Sc", "4a", 0, 0, 0], ["Se", "4c", 0, 0.9145, 0.25], ["S", "8f", 0, 0.3703, 0.5641]], "relaxed_in": "r²SCAN", "starting_structure": "a calculated one from the Open Quantum Materials Database"}, "ground_state": {"method": "r²SCAN", "program": "our DFT code", "energy_above_hull_meV_per_atom": 22, "magnetic_order": "ferromagnetic", "kind_of_order_is_decided_in_this_method": false}, "notes_on_the_results": {"notes": ["The remaining notes are on the crystal's structure and ground state.", "The magnetic order is undecided, since the lowest states are too close to rank with confidence."]}, "run_times": {"this_property": ["Our DFT code, r²SCAN single point with Bader charges (12 atoms, 160 k-points, spin-polarised): 2.8 min on 4 vCPUs (Intel Xeon)."]}}